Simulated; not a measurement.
{"formula": "K5AgBi2", "space_group": "R-3m", "property": "spin–orbit splittings at the band edges", "method": {"name": "r²SCAN with spin–orbit coupling", "program": "dft", "known_error": "In our tests on 11 semiconductors with no atom heavier than tellurium, r²SCAN's split-off energies were typically 5% under the measured ones (in Carrier and Wei, arXiv:cond-mat/0403409), while its gaps are usually too narrow, and its spin splittings have had only one test against measurement (Sakano et al., arXiv:1205.3005)."}, "notes": ["The bands, and so the gap, were made self-consistent with spin–orbit coupling, with no atom moved.", "The crystal has an inversion, which with time reversal keeps every level twofold, so no band's spins are split.", "Coordinates of k are in the reciprocal axes of the conventional cell.", "The remaining notes are on the crystal's structure and ground state.", "The ground state's two gaps alone don't show whether spin–orbit coupling has inverted the bands.", "With spin–orbit coupling a gap in r²SCAN+rVV10 is usually too narrow, unless the bands are inverted, so it needn't be nearer the real one than the gap without."], "caution": "Some of these results are doubtful; see the notes after them.", "structure": {"cell": {"a": 6.005, "c": 29.308}, "sites": [["K", "3a", 0, 0, 0], ["K", "6c", 0, 0, 0.1314], ["K", "6c", 0, 0, 0.2826], ["Ag", "3b", 0, 0, 0.5], ["Bi", "6c", 0, 0, 0.4067]], "relaxed_in": "r²SCAN+rVV10", "starting_structure": "a calculated one from the Alexandria database"}, "values": {"r²SCAN_gap_without_the_coupling_eV": 0.75, "r²SCAN_gap_with_the_coupling_eV": 0.34, "valence_top_at": "zone-boundary point k = (0, 0, 1.5)", "conduction_bottom_at": "Γ", "valence_spin_splitting_meV": 0, "valence_spin_splitting_coefficient_α_eV_Å": 0, "conduction_spin_splitting_meV": 0, "conduction_spin_splitting_coefficient_α_eV_Å": 0}, "ground_state": {"method": "r²SCAN+rVV10", "program": "dft", "energy_above_hull_meV_per_atom": 1, "magnetic_order": "none"}, "notes_on_the_results": {"notes": ["In so narrow a gap the coupling may have inverted the bands, which this calculation doesn't check.", "Without the coupling, neither edge is a threefold level that lies clear of the other bands, so no split-off energy is given.", "The remaining notes are on the crystal's structure and ground state.", "At its size, the gap in r²SCAN+rVV10 is typically 20 to 40% too narrow, by our tests, and can be under half the real one."]}, "run_times": {"this_property": ["r²SCAN single point, 2 runs (8 atoms): 7 s (32 k-points) and 11 s (196 k-points) on 4 vCPUs (AMD EPYC).", "r²SCAN single point with band energies, 2 runs (8 atoms, 108 k-points): 10 s (bands at 13 k-points) and 12 s (bands at 48 k-points) on 4 vCPUs (AMD EPYC).", "r²SCAN+SOC single point with band energies (8 atoms, 49 k-points, with a search for the band edges over many further k-points): 21 s on 16 vCPUs (Intel Xeon).", "Together these used 8.3 vCPU-minutes."]}}